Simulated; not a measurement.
{"formula": "MnRhPdAl", "space_group": "I-4m2", "property": "optical response and colour of a metal", "method": {"name": "r²SCAN", "program": "dft", "known_error": "In our tests on 21 metals, its reflectance near 633 nm missed the measured one by 4 percentage points in the median, but by 19 to 28 in copper, TiN and AuAl₂, and in an earlier test by 38 in VN."}, "notes": ["The spectrum is that of independent particles, without local fields or spin–orbit coupling. The free electrons' damping isn't calculated, but taken as 0.1 eV. The transitions between bands are smeared by 0.1 eV, and their lifetimes, which would smooth peaks and dips, are left out.", "A reflectance is a flat surface's at normal incidence, and the colour is that of its mirror reflection in daylight. They and ε are means over polarisations. The film is free-standing and has that mean ε, and the sunlight is AM1.5G. The sphere is far smaller than the wavelength, and a value for a range is a mean over photon energy.", "These are the figures of the magnetic order that is given, and can change much with that order. The plasma energy and colour can be far off if the moments are false.", "The lowest plasmon is taken as the first energy at which ε₁ rises through zero with an ε₂ under 2, or under 5 if that zero is sharp. The strongest peak of energy loss can lie far higher. Over 8 eV ε₁ often grazes zero, so the plasmon can be many eV wide, and another zero could have counted. Its energy hasn't been tested against measurement.", "The remaining notes are on the crystal's structure and ground state.", "r²SCAN can give a metal moments that are too large, or that the real one lacks, and can choose the wrong order."], "caution": "The crystal's structure or ground state is in some doubt; see the notes after the results.", "values": {"unscreened_plasma_energy_of_free_electrons_eV": 3.49, "least_unscreened_plasma_energy_over_polarisations_eV": 3.32, "polarisation_of_plasmon_and_onset": "along c", "lowest_plasmon_eV": 16.95, "interband_onset_eV": null, "reflectance_percent": {"450 nm": 56, "550 nm": 58, "633 nm": 57, "650 nm": 57}, "permittivity_at_633_nm": {"ε1": 0.98, "ε2": 27}, "interband_ε2": {"0.5 eV": 10, "0.75 eV": 34, "1 eV": 47, "1.25 eV": 42, "1.5 eV": 28, "2 eV": 27, "3 eV": 13, "5 eV": 6.5}, "colour_CIELAB": {"L*": 80, "a*": 0, "b*": 2, "C*": 2}, "sunlight_absorbed_by_an_opaque_piece_percent": 42, "daylight_through_a_10_nm_film_percent": 19, "width_of_hyperbolic_range_eV": 0.0, "absorption_of_a_small_sphere_in_water_um2_per_um3": {"400 to 700 nm": 14, "700 to 1350 nm": 4.0}, "mean_interband_ε2_from_800_to_2500_nm": 35}, "structure": {"cell": {"a": 4.15, "c": 6.507}, "sites": [["Mn", "2a", 0, 0, 0], ["Rh", "2c", 0, 0.5, 0.25], ["Pd", "2d", 0, 0.5, 0.75], ["Al", "2b", 0, 0, 0.5]], "relaxed_in": "r²SCAN", "starting_structure": "a calculated one from the Alexandria database"}, "ground_state": {"method": "r²SCAN", "program": "dft", "energy_above_hull_meV_per_atom": 65, "magnetic_order": "antiferromagnetic"}, "notes_on_the_results": {"notes": ["The free electrons' plasma energy is 3.49 eV (3.3 across c and 3.8 along c). The plasmon is given for light polarised along c, where the crystal conducts best. That polarisation's ε₁ first rises through zero at 0.51 eV, but with an ε₂ of 13 that is too damped to count as a plasmon. The lowest zero that is sharp, or has little loss, is the plasmon at 16.95 eV.", "Up to 8 eV, the mean ε₂ of the transitions between bands has a local peak of 47 at 1.0 eV. For light polarised along c, the ε₂ of the transitions between bands is already over 1 at 0.3 eV, the lowest energy that is looked at, so no onset is given. A clear window, in which it stays under 1 just above the plasmon, is looked for only where the plasmon lies under 5 eV.", "At 633 nm, by axis, ε is 3.2 + 24i across c and −3.5 + 33i along c. Depending on the polarisation, it reflects 54% across c and 63% along c, a contrast of 9 points.", "The absorption of a small sphere of it in water has no strong, clear peak between 0.5 and 5 eV, but rises to 67 μm² per μm³ by 5 eV. The sphere's plasmon needs ε₁ near −3.5 and a small ε₂.", "From 1.22 eV to 2.63 eV, ε₁ is negative for one polarisation and positive for another, and that is the widest of several such stretches. But to count as hyperbolic it has to be larger in size than ε₂ in both, and no such range is 0.05 eV wide. Within that stretch it comes nearest at 1.42 eV, where ε is 6.8 + 25i across c and −10 + 38i along c.", "The remaining notes are on the crystal's structure and ground state.", "The crystal's relaxation began in space group F-43m with 4 atoms in the primitive cell, and didn't keep that symmetry.", "Against the structure on which the magnetic orders were first compared, the lowest one's relaxation strains the crystal by up to 6.9%."]}, "run_times": {"this_property": ["r²SCAN single point with independent-particle optics (8 atoms, 2,048 k-points, 121 bands, k·p interpolation between the k-points, spin-polarised): 1.8 min on 16 vCPUs (AMD EPYC)."]}}